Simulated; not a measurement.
{"formula": "Sn5Se4S", "space_group": "C2/m", "property": "lattice thermal conductivity", "of": {"temperature_K": 300}, "method": {"name": "the phonons' Boltzmann equation by relaxation times, with three-phonon and isotope scattering but none by electrons, and wave-like tunnelling between branches, on forces from r²SCAN+rVV10", "program": "The DFT code and phono3py 4.13, with our own scripts for the force constants", "known_error": "In our tests near 300 K, some in PBEsol, crystals that were too anharmonic for this method or had imaginary modes came out at 0.3 to 4 times the measured value."}, "notes": ["Se and S are ordered here on sites with like surroundings, over which a real sample may mix them at random. The conductivity is the ordered model's. Scattering by disorder is left out, so the disordered alloy's may be several times lower, above all where it mixes unlike masses.", "An element's sites are numbered in the order in which the structure lists them.", "The supercells' electrons are smeared by 0.2 eV, which weakens any anomaly that comes from the Fermi surface.", "The values leave out spin–orbit coupling.", "The remaining notes are on the crystal's structure and ground state.", "The ground state's two gaps alone don't show whether spin–orbit coupling has inverted the bands."], "caution": "Some of these results are doubtful; see the notes after them.", "structure": {"cell": {"a": 13.944, "b": 4.203, "c": 10.289, "beta": 119.44}, "sites": [["Sn", "2a", 0, 0, 0], ["Sn", "4i", 0.1976, 0, 0.7944], ["Sn", "4i", 0.4035, 0, 0.5957], ["Se", "4i", 0.1979, 0, 0.3031], ["Se", "4i", 0.3973, 0, 0.0976], ["S", "2c", 0, 0, 0.5]], "relaxed_in": "r²SCAN+rVV10", "starting_structure": "a calculated one from the Alexandria database"}, "values": {"conductivity_W_per_m_K": null}, "ground_state": {"method": "r²SCAN+rVV10", "program": "dft", "energy_above_hull_meV_per_atom": 54, "magnetic_order": "none"}, "notes_on_the_results": {"notes": ["The conductivity isn't settled, since the fitted force constants give imaginary phonons, among them one of 30i cm⁻¹ at Γ, with 48% of its kinetic energy on Se (28% on Se2 and 20% on Se1), 38% on Sn (27% on Sn2) and 13% on S, so the crystal may be unstable at 0 K in this method, though the error from the fit or the k-points can be as large in a soft mode.", "With the imaginary modes simply left out, phono3py gives 0.78 W/(m K) at 300 K, as a mean over directions, with principal values from 0.77 to 0.78. That is by relaxation times and tunnelling, and without four-phonon scattering. It may be far off, and counts as no value. In our test in DFT, five real crystals with modes of up to 110i cm⁻¹ came out at 0.3 to 1.9 times their measured conductivities.", "In r²SCAN+rVV10 the crystal has no gap, or one of under 0.1 eV. Heat that electrons carry, which is most of a good metal's, is left out, and so is their scattering of phonons. In our test, InAs, InSb and black phosphorus, whose calculated gaps are under 0.1 eV, came within 13% of their measured conductivities. Cu, TiC and θ-TaN came within 15% of the lattice's part in published calculations that have that scattering, but W was 4 times as high. Al was about 2 to 3.5 times as high as published even without it. TiN, HfN, TaC and NbC, which were checked for their high values, were 4 to 9 times as high as published lattice parts.", "Its harmonic spectrum, by frozen waves, leaves it unsettled whether any mode is imaginary. The lowest came out at 45i cm⁻¹ at Γ. This metal's bands cross so steeply that the k-mesh of its ground state shows a gap. In our test on such a metal, KMo₃Se₃, a strongly imaginary mode vanished with three times the k-points along its chains.", "The remaining notes are on the crystal's structure and ground state.", "The ground state's bands, in r²SCAN+rVV10, touch or overlap only slightly, and that functional can close a real gap."]}, "run_times": {"this_property": ["Drawing of randomly displaced supercells: 1 s on 4 vCPUs (Intel Xeon).", "r²SCAN+rVV10 single point, 146 runs: from 11 s (30 atoms, 24 k-points) to 63 s (50 atoms, 40 k-points) on 16 vCPUs, summing to 71 min.", "phono3py, harmonic phonons, after a fit of force constants to given forces (10 atoms, 1,050 q-points): 56 s on 16 vCPUs (AMD EPYC).", "phono3py, phonon Boltzmann transport by relaxation times with three-phonon scattering, after a fit of force constants to given forces (10 atoms, 1,050 q-points): 3.9 min on 16 vCPUs (AMD EPYC).", "Together these used 20 vCPU-hours."]}}